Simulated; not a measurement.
{"property": "capture of carriers at a defect's level", "host": "Hf₀.₅Zr₀.₅O₂ in hafnia's polar orthorhombic form, with Hf and Zr in alternate (001) planes", "formula": "HfZrO4", "space_group": "Pc", "defect": "C on a site of O next to Ga on a site of Hf", "symbol": "C_O–Ga_Hf", "level": "(-1/-2)", "lies_on": "site 4 of O's 4 kinds (2 Hf and 2 Zr at a mean 2.19 Å in the crystal)", "method": "Every value is calculated by DFT, and not measured, in our plane-wave PAW DFT code. Each is under its method's name: the screened hybrid HSE06; DD-r²SCAN, which is r²SCAN with a share of 1/ε∞ = 0.205 of unscreened exact exchange; the middle-range hybrid HISS; or plain r²SCAN, whose gap is too narrow. The cell has 144 sites, on r²SCAN's lattice, with one mean-value k-point and smooth cutoffs centred on 510 eV (HSE06 and HISS) and 540 eV (DD-r²SCAN and r²SCAN). Each charge's start came from a search of many sites, shapes and spins in r²SCAN and HSE06, on an earlier build. HSE06 relaxed those starts. To find two states that a downhill path joins, one charge's structure is then given the other charge and relaxed. Each method relaxed both states at those spins, and followed each along the line through the minima, with closed shells kept unpolarised. Lower electronic states were searched for at both minima's structures, and not at the other points. The points take a looser SCF tolerance than the default, which moved a test's energy by under 0.2 meV. Where the carrier leaves its orbital on the defect, the difference of the two curves is extended as a straight line. Levels have Kumagai and Oba's correction (Phys. Rev. B 89, 195205), and count from that method's own band edges. The ions beyond the cell are added, as a second vibration that a point charge displaces, to the relaxation energies, Huang–Rhys factors, light, barriers and cross-sections. Cross-sections follow Alkauskas, Yan and Van de Walle (Phys. Rev. B 90, 075202), on each method's anharmonic curves. All take HSE06's electron–phonon coupling with the bands within 26 meV of the edge, uncorrected for the cell's charge, and a point charge's Sommerfeld factor at HSE06's harmonic mean mass. That analysis is by our own code. There is no spin–orbit coupling, dispersion term, vibrational entropy or narrowing of the gap by vibrations.", "lab_check": {"result": "This kind missed most of the marks that were set before it was compared with measurements. Only its levels passed. The figures are HSE06's, mostly for Si, Ge and GaN, and no gate oxide or silicon nitride was checked.", "levels": "Passed in HSE06 and DD-r²SCAN, and missed in the other two. 55 of 57 were found, and missed by 0.13 eV on average (10% of the gap), and by up to 0.67. DD-r²SCAN's missed by 0.13, HISS's by 0.18 and r²SCAN's by 0.28. Differences within a host missed by 0.14 eV, which is 90% of their mean size, though those over 0.2 eV had the right sign in 93% of pairs. The only three in oxides (Ga₂O₃ and ZnO) were all about 0.4 eV too shallow (34 to 71% of their depth). HSE06's gaps of GaN and AlN are 8% too narrow, and the other hybrids' 5 to 16% too wide. Oxides' gaps may be further off.", "relaxation_energies": "Missed. 20 were too large by 0.17 eV on average (53% of the measured mean), as an offset and not a factor, and the other hybrids' were larger still. In GaN about 0.07 eV of that comes from how the measured ones are defined. Changes within a host were good to 28%, and those over 0.1 eV had the right sign in 96% of pairs. Ten phonon energies were 37% too low, largely as they leave out the ions beyond the cell.", "light": "Missed. All 16 energies were too low, by 0.45 eV on average (17%; DD-r²SCAN's missed by 12% and HISS's by 11%) and by up to 1.3 in ZnO, though changes over 0.2 eV within a host all had the right sign. Ten widths in GaN were within 11% on average, but their order was unreliable.", "cross_sections": "Missed badly. 30 of 44 got a value. The 16 that release under three times their relaxation energy were off by a median factor of 10, and by up to 10⁵. The other 14 were off by a median factor of about 6,000, and by up to 10¹⁰ or more, nearly all too low, as were all 7 at attractive centres.", "barriers": "Missed. The cross-sections' own had a value for only 11, which missed by 0.02 eV on average, or as much as their size. Of the 16 classical barriers on the curves, 8 were under 0.1 eV, and the rest were 0.12 to 2.3 eV. So a high barrier or a small cross-section here doesn't show that the real capture is slow."}, "known_error": "A random sample, of 69 levels of 25 defects, was repeated in HSE06 in a cell about twice as large, at one k-point. In gaps over 2 eV the levels moved by 0.3% of the gap on average, the relaxation energies by 1.5% of their mean and the barriers by 5% of theirs. In narrower gaps those were 1.3%, 7% and 27%, the last mostly in a few cases. Cross-sections typically moved under twofold, but at worst by over 10⁵ (in Ge). By the later, fuller set of those repeats, about one in nine distances between the minima, and one in seven Huang–Rhys factors, moved by 10% or more. Searching 26 crossings in all coordinates changed their barriers by about 20% of their mean, and lowered 5 by over 0.1 eV. In a small cell, VASP's HSE06 repeated 172 sums of the two relaxation energies to 0.3% of their mean in the wider gaps, and to 0.5% in the narrower. In one more it ended in another electronic state, and was 55% higher. A barrier that rests on an extended curve is rough. Searching 61 defects again, with three times the random moves, found a lower state at 7 of their 183 stable charges (4%).", "definitions": "Q is the mass-weighted distance along the straight line from the higher charge's minimum (x = 0) to the lower's (x = 1). A charge's relaxation energy is its energy at the other's structure above its own minimum. Its phonon energy is from the cell's curvature along Q about that minimum, and its Huang–Rhys factor counts the phonons in its relaxation. A barrier on the curves is the least classical energy at which the two states meet, with the carrier at its band's edge. Tunnelling or a crossing off the line can make a real activation energy far lower, and a repulsive centre's field adds to it. Marcus's is (released − λ)²/4λ, for the mean relaxation energy λ, where the two are within twofold. A capture is inverted if it releases more than the final charge's relaxation energy. Light's energies are vertical ones, between the level and that band's edge. They're given where they lie in the gap and both charges keep the carrier on the defect, and don't show that it glows. A width is at half height, for a Gaussian. It takes one vibration along the line for all those in the cell, and so is narrower than they would give wherever soft and stiff ones both take part. A cross-section is for direct capture by many phonons alone, into one final structure, and is the coefficient over √(3kT/m), with the density-of-states mass. It leaves out capture through excited or hydrogen-like states, other vibrations, Auger capture and light, so a real one can be far larger. The carrier is taken to be in its band, though many oxides trap holes by themselves. A host's atom between the sites, with an empty site beside it, has sometimes just swung aside by about 1 Å, with its bonds whole. A small v is a vacancy.", "notes_with_values_in_HSE06_unless_they_name_another_method": ["In this host HSE06 traps a hole with no defect, about 0.35 eV from its band's edge. So a defect binds one only by as much as its level is deeper than that.", "Some of these results are doubtful; see the notes after them."], "band_gap_eV": {"HSE06": 5.62, "DD-r²SCAN": 6.33, "HISS": 6.49, "r²SCAN": 4.47}, "level_above_valence_band_eV": {"HSE06": 3.33, "DD-r²SCAN": 3.53, "HISS": 3.86, "r²SCAN": 2.45}, "distance_between_the_minima_u½Å": {"HSE06": 4.62, "DD-r²SCAN": 4.53, "HISS": 4.53, "r²SCAN": 4.53}, "longest_move_of_an_atom_Å": {"HSE06": 0.52, "DD-r²SCAN": 0.51, "HISS": 0.52, "r²SCAN": 0.49}, "part_of_each_relaxation_energy_from_ions_beyond_the_cell_eV": 0.29, "states": [{"charge": -1, "net_spin_μB": 0, "structure_in_HSE06": "One C lies 0.72 Å from a 4-fold site of O, with 1 O at 1.59 Å, 1 Ga at 1.93 Å, 1 Hf at 2.20 Å and 2 Zr at 2.52 to 2.63 Å. One Ga lies 0.49 Å from a 7-fold site of Hf, with 4 O at 1.91 to 2.47 Å and 1 C at 1.93 Å. Those two atoms are 1.93 Å apart.", "relaxation_energy_eV": {"HSE06": 1.93, "DD-r²SCAN": 1.91, "HISS": 2.0, "r²SCAN": 1.7}, "phonon_energy_meV": {"HSE06": 45, "DD-r²SCAN": 44, "HISS": 47, "r²SCAN": 41}, "Huang_Rhys_factor": {"HSE06": 40.0, "DD-r²SCAN": 40.0, "HISS": 40.0, "r²SCAN": 38.0}}, {"charge": -2, "net_spin_μB": 1, "structure_in_HSE06": "One C lies on a 4-fold site of O, with 1 Ga at 1.95 Å, 2 Zr at 2.27 to 2.33 Å, 1 Hf at 2.28 Å and 7 O at 2.54 to 2.87 Å. One Ga lies 0.42 Å from a 7-fold site of Hf, with 3 O at 1.91 to 1.97 Å and 1 C at 1.95 Å. Those two atoms are 1.95 Å apart.", "relaxation_is_a_rough_one_from_an_extended_curve_in": "HSE06, DD-r²SCAN, HISS and r²SCAN", "relaxation_energy_eV": {"HSE06": 2.75, "DD-r²SCAN": 2.98, "HISS": 3.14, "r²SCAN": 2.57}, "phonon_energy_meV": {"HSE06": 34, "DD-r²SCAN": 35, "HISS": 36, "r²SCAN": 33}, "Huang_Rhys_factor": {"HSE06": 77.0, "DD-r²SCAN": 80.0, "HISS": 82.0, "r²SCAN": 72.0}}], "electron_capture": {"reaction": "C_O–Ga_Hf(-1) + e⁻ → C_O–Ga_Hf(-2)", "centre": "repulsive", "energy_released_eV": {"HSE06": 2.29, "DD-r²SCAN": 2.8, "HISS": 2.64, "r²SCAN": 2.01}, "barrier_rests_on_an_extended_curve_in": "HSE06, DD-r²SCAN, HISS and r²SCAN", "barrier_on_the_curves_eV": {"HSE06": 0.04, "DD-r²SCAN": 0.0, "HISS": 0.04, "r²SCAN": 0.05}, "Marcus's_barrier_eV": {"HSE06": 0.0, "DD-r²SCAN": 0.01, "HISS": 0.0, "r²SCAN": 0.0}, "absorbed_light_that_frees_the_carrier_eV": {"HSE06": 4.22, "DD-r²SCAN": 4.71, "HISS": 4.64, "r²SCAN": 3.71}, "direct_multiphonon_cross_section_at_300_K_cm²": {"HSE06": 5.1e-17, "DD-r²SCAN": 1.3e-16, "HISS": 4.6e-17, "r²SCAN": 3e-17}, "its_range_among_the_hybrids_in_decades": 0.5, "in_HSE06": {"coupling_eV_per_u½Å": 0.015, "coupling_taken_at": "C_O–Ga_Hf(-2)", "Sommerfeld_factor_at_300_K": 0.015, "coefficient_at_300_K_cm³_per_s": 4.4e-10, "cross_section_cm²": {"150 K": 1.2e-17, "450 K": 9.6e-17}, "its_activation_energy_near_300_K_eV": 0.05}}, "hole_capture": {"reaction": "C_O–Ga_Hf(-2) + h⁺ → C_O–Ga_Hf(-1)", "centre": "attractive", "energy_released_eV": {"HSE06": 3.33, "DD-r²SCAN": 3.53, "HISS": 3.86, "r²SCAN": 2.45}, "barrier_on_the_curves_eV": {"HSE06": "not found, as the level stops moving", "DD-r²SCAN": "not found, as the level stops moving", "HISS": "not found, as the level stops moving"}, "Marcus's_barrier_eV": {"HSE06": 0.1, "DD-r²SCAN": 0.12, "HISS": 0.16, "r²SCAN": 0.01}, "emitted_light_eV": {"HSE06": 1.4, "DD-r²SCAN": 1.62, "HISS": 1.86, "r²SCAN": 0.75}, "its_width_at_0_K_eV": {"HSE06": 0.47, "DD-r²SCAN": 0.47, "HISS": 0.48, "r²SCAN": 0.45}, "doubts_on_the_cross_section": "In r²SCAN the curves cross close to the minimum at which the coupling was taken, where a coupling that is linear in the move vanishes, so the cross-section may be off tenfold or more, mostly by being too small. An attractive centre often captures much faster through its hydrogen-like states.", "direct_multiphonon_cross_section_at_300_K_cm²": {"r²SCAN": 3.7e-17}, "in_HSE06": {"coupling_eV_per_u½Å": 0.018, "coupling_taken_at": "C_O–Ga_Hf(-2)", "Sommerfeld_factor_at_300_K": 18.0}}, "agreement_between_methods": {"the_level_lies": {"in the gap's upper half": "HSE06, DD-r²SCAN, HISS and r²SCAN"}, "the_electron's_capture_is": {"not inverted": "HSE06, DD-r²SCAN, HISS and r²SCAN"}, "the_hole's_capture_is": {"inverted": "HSE06, DD-r²SCAN, HISS and r²SCAN"}, "range_of_λ_among_the_hybrids_as_percent_of_its_mean": 9}, "atoms_in_HSE06": {"orbital_that_takes_the_carrier": "By Löwdin's projections at x = 0.4 and one k-point, which can make like atoms differ, it has 41% on C1 (mostly p), 14% on O1 (mostly p), 14% on Zr1 (mostly d) and 8% on Zr2 (mostly d), and 3% on the half of the atoms that is furthest from the defect.", "bonds_and_near_distances_that_change_most_Å_from_-1_to_-2": ["O1–C1 1.590 → 2.536", "Zr2–C1 2.627 → 2.326", "O1–Zr3 2.413 → 2.123", "Zr1–C1 2.523 → 2.266", "Zr4–O1 2.241 → 2.032", "O7–Hf2 2.313 → 2.216"], "columns": "atom | place at x = 0, in Å from the defect's middle | move to x = 1, in Å | moments at x = 0 and 1, in μB | Bader charges likewise", "nearest_atoms": ["C1 | -0.71 -0.63 0.17 | 0.04 0.01 0.51 | 0.00 0.56 | -1.02 -1.43", "Ga1 | 0.71 0.63 -0.17 | -0.09 -0.08 0.00 | 0.00 0.03 | 1.82 1.79", "O1 | -1.06 -0.82 -1.37 | -0.07 -0.14 -0.42 | 0.00 0.05 | -1.20 -1.32", "O2 | 1.18 1.27 1.57 | 0.03 0.03 -0.02 | 0.00 0.02 | -1.37 -1.36", "O3 | 2.31 1.21 -1.05 | -0.04 -0.02 0.00 | 0.00 0.00 | -1.37 -1.37", "O4 | -0.26 2.01 -1.09 | -0.02 -0.05 -0.01 | 0.00 0.00 | -1.37 -1.37", "Hf1 | -2.13 -2.25 -0.30 | 0.12 0.10 -0.07 | 0.00 0.09 | 2.66 2.69", "O5 | 2.00 -1.17 0.94 | 0.01 -0.03 0.04 | 0.00 0.00 | -1.35 -1.35", "Zr1 | 0.33 -2.08 1.95 | -0.01 -0.03 0.11 | 0.00 0.09 | 2.67 2.62", "Zr2 | -2.37 0.25 2.00 | 0.03 -0.03 0.06 | 0.00 0.04 | 2.66 2.63", "O6 | 1.78 -1.28 -1.72 | -0.02 -0.01 0.00 | 0.00 0.00 | -1.36 -1.37", "Zr3 | 0.32 -2.18 -2.81 | -0.04 0.06 -0.06 | 0.00 0.01 | 2.73 2.74", "Zr4 | -2.36 0.22 -2.86 | 0.01 -0.03 -0.06 | 0.00 0.01 | 2.73 2.73", "O7 | -0.74 -0.78 -4.05 | 0.00 0.00 -0.19 | 0.00 0.00 | -1.40 -1.39", "Hf2 | -2.01 -2.15 -5.42 | 0.01 0.01 -0.06 | 0.00 0.00 | 2.78 2.77"]}, "curves_in_HSE06": {"columns": "x | Q in u½Å | the cell's energy in eV above its own minimum, of C_O–Ga_Hf(-1) | of C_O–Ga_Hf(-2). Brackets mark a point that the curve leaves out, as one charge's electrons are changing their state there or before it, and a dash one that wasn't obtained.", "points": ["-0.47 | -2.18 | 2.693 | –", "-0.39 | -1.78 | 1.472 | –", "-0.28 | -1.31 | 0.630 | (3.009)", "-0.22 | -1.01 | 0.327 | (2.692)", "0.00 | 0.00 | 0.000 | (2.198)", "0.20 | 0.92 | 0.135 | 1.738", "0.40 | 1.85 | 0.425 | 1.050", "0.60 | 2.77 | 0.788 | 0.469", "0.80 | 3.70 | 1.196 | 0.116", "1.00 | 4.62 | 1.642 | 0.000", "1.22 | 5.63 | 2.170 | 0.138", "1.46 | 6.72 | 2.860 | 0.603", "1.69 | 7.82 | (3.785) | 1.405", "1.94 | 8.95 | – | 2.601"]}, "host_crystal": {"primitive_cell_Å": ["0.0000 5.0511 0.0000", "-0.0077 0.0000 5.0781", "5.2654 0.0000 -0.0080"], "supercell_matrix": [[-2, 1, -1], [1, -2, -1], [-1, -2, 1]], "nearest_image_Å": 12.5, "means_over_directions_in_r²SCAN": {"optical_permittivity": 4.88, "static_permittivity": 23.6, "mean_longitudinal_optical_phonon_meV": 83}, "masses_of_one_band_and_valley_in_HSE06": {"electron": {"density_of_states": 1.8, "harmonic_mean": 1.8}, "hole": {"density_of_states": 2.5, "harmonic_mean": 1.7}}}, "notes_on_the_results": {"notes_with_values_in_HSE06_unless_they_name_another_method": ["This C_O–Ga_Hf(-1) lies 0.20 eV above the lowest that was found at that charge, which lies on site 2 of O's 4 kinds (2 Hf and 1 Zr at a mean 2.11 Å in the crystal). The level between the two charges' lowest states, which needs a change of site, is at 3.53 eV from the valence band's edge.", "C_O–Ga_Hf(-1) is never the lowest charge (a negative U), by at least 0.25 eV: +1 and -3 are equal at 3.58 eV from the valence band's edge, though their lowest states and its own aren't all on one kind of site.", "At the other charge's structure C_O–Ga_Hf(-1) has a lower electronic state than the one whose values are given: by 0.53 eV in HSE06 (net spin 2 μB), 0.70 eV in DD-r²SCAN (net spin 2 μB), 0.70 eV in HISS (net spin 2 μB) and 0.48 eV in r²SCAN (net spin 2 μB).", "C_O–Ga_Hf(-2) is never the lowest charge (a negative U), by at least 0.20 eV: +1 and -3 are equal at 3.58 eV from the valence band's edge.", "In HSE06, DD-r²SCAN and HISS the level stops moving along the line before it reaches the valence band. An excited state, which an extended curve may follow, or other motions could still take it there, so this doesn't show that holes are captured slowly."]}, "run_times": ["HSE06 relaxation and search for lower electronic states in our DFT code, 4 runs (144 atoms): 30 to 76 s each on one H100.", "HSE06 in our DFT code: both charges' relaxations, the points of both curves, and the searches for lower electronic states (144 atoms): 364 s on one H100.", "HSE06 relaxation of the perfect supercell, and band edges in the primitive cell, in our DFT code (144 atoms): 24 s on one H200.", "HSE06 electron–phonon couplings with the band edges in our DFT code (144 atoms): 150 s on one H100.", "DD-r²SCAN in our DFT code: both charges' relaxations, the points of both curves, and the searches for lower electronic states (144 atoms): 332 s on one H100.", "DD-r²SCAN relaxation of the perfect supercell, and band edges in the primitive cell, in our DFT code (144 atoms): 24 s on one H200.", "HISS in our DFT code: both charges' relaxations, the points of both curves, and the searches for lower electronic states (144 atoms): 415 s on one H100.", "HISS relaxation of the perfect supercell, and band edges in the primitive cell, in our DFT code (144 atoms): 34 s on one H200.", "r²SCAN in our DFT code: both charges' relaxations, the points of both curves, and the searches for lower electronic states (144 atoms): 1,279 s on 32 vCPUs (Intel Xeon 6975P-C).", "r²SCAN relaxation of the perfect supercell, and band edges in the primitive cell, in our DFT code (144 atoms): 17 s on 32 vCPUs (AMD EPYC)."]}